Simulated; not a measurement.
{"material": "amorphous Si₇₈Al₂₂ oxynitride with 37% N", "family": "silicate, aluminate and oxynitride glasses", "design": {"Al": 22, "Mg": 0, "Sr": 0, "La": 0, "Y": 0, "Sc": 0, "Ta": 0, "Ti": 0, "nitrogen": 37}, "nominal_atomic_percent": {"Si": 30.06, "Al": 8.48, "O": 38.72, "N": 22.74}, "method": "A learned potential (a NEP fitted to r²SCAN) cooled 16 melts of about 399 atoms from 4091 K at 7 K/ps in LAMMPS. Anions were kept from pairing in the melts, and any percentage of N in the name is of the anions. The densities and neighbours are the potential's, at 300 K, over the 16 that stayed amorphous. The mean coordination counts the anions around a cation, which lie within 2.4 Å of Al and 2.1 Å of Si, or 0.1 Å more for nitrogen. The neighbours are counted in the same way. The rest are means over small cells, which the potential quenched faster. r²SCAN in the DFT code relaxed the atoms without spin, in a cell whose volume the potential had set, and HSE06 was run on the result. A gap lies between a cell's highest filled and lowest empty levels at Γ, so tail and defect states count. The formation energy is from the elements' crystals and O₂ and N₂ molecules, with no correction. The quench is many orders of magnitude faster than any real melt's, and the glass has no hydrogen or pores, so a deposited film may be denser or lighter. This composition may crystallise, unmix or lose nitrogen when it is really melted.", "check_against_measurements": {"summary": "This method's density was compared with 56 measurements on bulk silicate, aluminate and oxynitride glasses, of which 23 were new after the potential's last refit. It was 4% low on average and 11% low at worst, in the only glass with Ta, and a change between two glasses was off by 3.7% (root mean square). Only one glass had Ti, and every one with nitrogen also had Mg, Sr, Sc, Y or La. The number density is the same quantity over the known mean mass, so it has the same errors. No deposited film was compared, and nor was any gap, formation energy or coordination number.", "properties": {"density": {"bar": "met", "least_change_taken_as_resolved": "8%"}, "number density": {"bar": "met", "least_change_taken_as_resolved": "8%"}}}, "density_g_per_cm3": {"mean": 2.677, "standard_error": 0.01}, "atoms_per_nm3": {"mean": 80.178, "standard_error": 0.298}, "mean_coordination": {"mean": 4.033, "standard_error": 0.006}, "formation_energy_ev_per_atom": {"mean": -2.163, "standard_error": 0.007}, "r2scan_gap_ev": {"mean": 3.864, "standard_error": 0.09}, "hse06_gap_ev": {"mean": 4.815, "standard_error": 0.09}, "each_glass_density_g_per_cm3": [2.663, 2.698, 2.718, 2.724, 2.679, 2.687, 2.674, 2.668, 2.701, 2.578, 2.667, 2.644, 2.757, 2.671, 2.66, 2.65], "neighbours": {"Al": {"O": {"number": 2.652, "distance_angstrom": 1.826}, "N": {"number": 1.505, "distance_angstrom": 1.889}}, "Si": {"O": {"number": 2.109, "distance_angstrom": 1.645}, "N": {"number": 1.889, "distance_angstrom": 1.735}}}, "small_cells": {"asked": 6, "relaxed": 6, "with_hse06": 6, "whose_relaxation_ended_early": 0, "with_crystalline_order": 0}, "run_times": ["a learned potential's quench at 7 K/ps in LAMMPS, 4 melts to a run, 4 runs (397 to 402 atoms): 4,134 to 4,312 s each on 4 vCPUs (AMD EPYC).", "a learned potential's quench of 6 small cells in LAMMPS (83 atoms): 278 s on 4 vCPUs (AMD EPYC).", "r²SCAN relaxation, 6 runs (78 to 83 atoms): 23 to 51 s each on 16 vCPUs (Intel Xeon).", "r²SCAN single point, 6 runs (78 to 83 atoms): 6 to 10 s each on 16 vCPUs (AMD EPYC, Intel Xeon).", "HSE06 single point, 6 runs (78 to 83 atoms): 15 to 32 s each on 16 vCPUs (Intel Xeon)."]}